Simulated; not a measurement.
{"material": "amorphous Al₅₆Lu₃₃Si₁₁ oxide", "nominal_atomic_percent": {"Al": 21.92, "Lu": 12.92, "O": 60.86, "Si": 4.31}, "how_its_cells_were_made": "The learned potential PET-MAD-S 1.6 cooled 6 melts of about 100 atoms (starting temperature 3500 to 4000 K) at 76 to 89 K/ps, with its pressure corrected to DFT's, to 45% of their starting temperature, and then to 300 K in a few ps. VASP, in r²SCAN+rVV10 without spin, then relaxed each glass's atoms and volume at 0 K. Springs kept the hot anions from pairing. So fast a quench leaves more disorder than a real glass has, and the composition may really crystallise or unmix.", "cell": "Number 4 of 6. One cell's values scatter about the glass's.", "atoms_in_the_cell": {"Al": 23, "Lu": 13, "O": 62, "Si": 4}, "structure": {"method": "A learned potential's quench, last relaxed in r²SCAN+rVV10 by our DFT code.", "cubic_cell_side_angstrom": 10.906, "positions_angstrom": {"Al": [[2.96, 6.8, 3.0], [6.98, 7.11, 9.58], [7.87, 9.31, 5.95], [8.58, 6.29, 5.28], [7.59, 3.8, 6.47], [1.87, 9.39, 1.39], [7.86, 9.92, 3.25], [10.27, 6.39, 9.62], [3.97, 2.01, 5.7], [3.86, 0.76, 8.08], [6.11, 6.7, 6.64], [8.44, 8.64, 0.22], [4.27, 2.67, 10.65], [0.96, 1.32, 7.26], [1.62, 0.96, 3.48], [10.14, 9.55, 8.58], [6.74, 1.19, 7.73], [7.58, 2.16, 2.14], [5.17, 8.36, 4.25], [0.71, 6.58, 5.22], [6.73, 1.08, 4.95], [2.75, 0.67, 0.3], [4.36, 8.36, 7.75]], "Lu": [[9.81, 1.49, 4.59], [5.56, 4.64, 3.91], [10.75, 4.21, 7.36], [4.75, 8.85, 0.77], [8.0, 5.66, 2.03], [10.83, 9.38, 5.7], [10.44, 3.51, 1.73], [9.85, 0.25, 0.83], [2.33, 5.63, 0.28], [10.85, 7.23, 2.13], [2.14, 3.86, 4.13], [8.08, 3.47, 10.0], [4.67, 0.86, 2.76]], "O": [[4.25, 10.01, 8.05], [2.97, 1.79, 4.13], [0.28, 8.14, 8.95], [7.67, 2.74, 7.91], [9.31, 1.74, 2.54], [1.54, 7.28, 3.9], [2.32, 0.01, 2.2], [5.11, 1.77, 7.3], [10.01, 7.26, 4.87], [7.48, 5.72, 4.03], [6.85, 8.96, 4.35], [6.68, 8.34, 10.8], [4.02, 3.74, 5.15], [5.8, 7.31, 8.28], [5.82, 5.29, 1.76], [3.44, 1.45, 9.65], [1.01, 4.94, 5.62], [8.9, 7.38, 1.39], [2.94, 9.83, 0.05], [6.02, 2.77, 2.81], [1.03, 1.0, 10.88], [2.45, 7.72, 1.57], [2.59, 5.15, 2.44], [7.78, 1.25, 0.57], [7.09, 0.59, 3.29], [10.82, 2.31, 6.25], [9.03, 10.14, 4.63], [9.21, 9.26, 7.12], [1.23, 3.67, 0.14], [2.97, 7.51, 8.41], [0.33, 6.36, 0.21], [5.05, 0.87, 4.9], [9.0, 4.86, 6.27], [6.27, 4.99, 6.29], [4.38, 6.78, 0.12], [0.16, 9.38, 1.56], [8.72, 7.34, 9.64], [0.88, 5.85, 8.46], [7.72, 2.52, 5.21], [3.59, 1.99, 1.19], [9.54, 4.79, 9.19], [4.89, 7.93, 6.03], [4.54, 6.76, 3.72], [0.84, 2.53, 8.61], [1.16, 7.72, 6.52], [5.43, 0.05, 0.67], [10.1, 5.27, 2.71], [9.36, 9.89, 10.1], [2.67, 1.34, 6.85], [5.96, 2.42, 10.34], [9.93, 2.37, 10.59], [8.35, 9.79, 1.63], [4.65, 9.37, 2.89], [6.79, 0.25, 9.19], [6.67, 5.45, 10.23], [7.63, 7.46, 6.23], [0.67, 2.48, 3.27], [0.37, 10.62, 7.64], [7.2, 0.08, 6.38], [8.24, 3.71, 1.29], [0.62, 0.11, 4.6], [4.15, 4.39, 10.62]], "Si": [[0.61, 2.44, 10.2], [5.29, 5.46, 0.26], [6.46, 0.85, 10.63], [1.43, 7.35, 8.08]]}}, "density": {"method": "The volume that VASP's r²SCAN+rVV10 gave after the learned potential's quench.", "known_error": "It was 4% from the measured density (root mean square) in 45 oxide glasses and dense films.", "g_per_cm3": 5.12}, "thermal_conductivity": {"method": "Calculated by the harmonic theory of Allen and Feldman, in r²SCAN+rVV10 without spin, by our plane-wave PAW DFT code. That relaxed the cell's atoms again at its volume, to 0.003 eV/Å, and found its force constants by perturbation theory, at 500 eV and Γ. They were interpolated to 4×4×4 wavevectors, with the long-ranged forces of the Born charges. A mode's diffusivity sums its couplings to the others by the heat flux, and we gave that sum's delta function a Gaussian's standard deviation of 1.3 meV, which is four spacings of the lower half of the modes. The modes have Bose–Einstein statistics, and the structure is frozen at every temperature. Anharmonicity, the long free paths of sound waves, any electrons' heat and a film's interfaces are left out.", "known_error": "It usually reads low, and it failed its check on films. For about 55 bulk oxide glasses at room temperature, it gave a median 0.8 of the measured value, and 0.65 to 1.1 for eight in ten. About a quarter of those were measured as diffusivities, which we multiplied by our own heat capacities. For 19 oxide and nitride films the median was 0.8 too, but that range was 0.5 to 1.6, and it predicted the changes between one laboratory's films no better than assuming none. In–Zn and In–Ga–Zn oxides read 0.45 to 0.75, and no oxide of Hf or Zr could be checked. Other temperatures are nearly unchecked, and the cold values can be much lower still, as Si₃N₄'s was at 100 K.", "at_300_k_w_per_m_k": 0.818, "along_x_y_and_z_at_300_k_w_per_m_k": [0.82, 0.822, 0.811], "by_temperature_w_per_m_k": {"100 K": 0.365, "150 K": 0.532, "200 K": 0.658, "250 K": 0.75, "300 K": 0.818, "400 K": 0.906, "500 K": 0.956, "600 K": 0.988}}, "dielectric_response": {"method": "Perturbation theory in r²SCAN+rVV10 by our DFT code, on a shifted 2×2×2 mesh, with the ions' part from the harmonic modes at Γ. One soft mode can dominate that part in a cell.", "known_error": "These weren't themselves checked against measurements. In 356 oxide cells both constants were a median 2% above those of a method in VASP, whose static constant erred by about 25% against measured oxides. That one was 1.6 to 1.8 times too high for five of nine films with much La or Zr, and only 0.4 to 0.6 of the four highest measured constants, those of Nb₂O₅, SrTa₂O₆, LaLuO₃ and a bismuth borate.", "electronic_dielectric_constant": 3.0, "static_dielectric_constant": 8.6, "mean_born_charges_e": {"Al": 2.7, "Lu": 3.45, "O": -1.93, "Si": 3.14}}, "run_times": ["r²SCAN+rVV10 relaxation, perturbation theory with a field and Allen–Feldman sums in our DFT code (102 atoms): 553 s on 16 vCPUs (AMD EPYC)."]}